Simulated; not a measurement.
{"formula": "Tl2HfO3", "space_group": "P2_1/m", "property": "electric field gradients and quadrupole couplings", "method": {"name": "r²SCAN+rVV10", "program": "dft", "known_error": "In our tests on 74 crystals, 83 quadrupole couplings of various elements lay typically 10% from the measured ones, and within 25% four times in five, though small ones can be far off."}, "notes": ["The gradients are for atoms at rest. Vzz is the tensor's principal value of largest size. A coupling is the size of eQVzz/h, for the isotope's tabulated quadrupole moment Q (Stone, IAEA, INDC(NDS)-0833, 2021). A site's number counts its element's sites in the structure's order.", "Spin–orbit coupling is left out, which can move the gradients at and beside Tl and Hf. In our tests it moved some heavy elements' by next to nothing, and Bi's in Bi₂Se₃ by over half.", "We haven't compared a gradient at Tl1 and Tl2 with measurement, so the known error doesn't cover it.", "The remaining notes are on the crystal's structure and ground state.", "The gap in r²SCAN+rVV10 is typically 20 to 30% too narrow, by our tests.", "With spin–orbit coupling a gap in r²SCAN+rVV10 is usually too narrow, so it needn't be nearer the real one than the gap without."], "values": {"sites": {"Tl1": {"Vzz_1e21_V_per_m2": -20.6, "asymmetry": 0.55}, "Tl2": {"Vzz_1e21_V_per_m2": -17.9, "asymmetry": 0.72}, "Hf": {"Vzz_1e21_V_per_m2": 23.7, "asymmetry": 0.06, "isotope": "177Hf", "quadrupole_coupling_size_MHz": 1929, "highest_NQR_line_MHz": 413}, "O1": {"Vzz_1e21_V_per_m2": -1.26, "asymmetry": 0.15, "Vzz_axis": "along c", "isotope": "17O", "quadrupole_coupling_size_MHz": 0.78, "highest_NQR_line_MHz": 0.233}, "O2": {"Vzz_1e21_V_per_m2": 2.02, "asymmetry": 0.44, "Vzz_axis": "at 77° to its shortest bond (to Hf)", "isotope": "17O", "quadrupole_coupling_size_MHz": 1.25, "highest_NQR_line_MHz": 0.363}, "O3": {"Vzz_1e21_V_per_m2": -2.68, "asymmetry": 0.73, "Vzz_axis": "towards a neighbouring Hf", "isotope": "17O", "quadrupole_coupling_size_MHz": 1.66, "highest_NQR_line_MHz": 0.459}}}, "structure": {"cell": {"a": 7.393, "b": 3.277, "c": 8.861, "beta": 100.11}, "sites": [["Tl", "2e", 0.0188, 0.25, 0.3325], ["Tl", "2e", 0.2454, 0.25, -0.007], ["Hf", "2e", 0.5483, 0.25, 0.6677], ["O", "2e", 0.355, 0.25, 0.4639], ["O", "2e", 0.5319, 0.25, 0.2196], ["O", "2e", 0.8056, 0.25, 0.7964]], "relaxed_in": "r²SCAN+rVV10", "starting_structure": "a calculated one, made by putting other elements into a structure from the Materials Project or the Crystallography Open Database and relaxing it with the learned potential PET-OMat"}, "ground_state": {"method": "r²SCAN+rVV10", "program": "dft", "energy_above_hull_meV_per_atom": 61, "magnetic_order": "none"}, "notes_on_the_results": {"notes": ["By Löwdin's projections, O1's p orbital along the axis of Vzz holds 1.69 electrons, and the two across it 1.66 each on average; O2's p orbital along the axis of Vzz holds 1.63 electrons, and the two across it 1.67 each on average; O3's p orbital along the axis of Vzz holds 1.69 electrons, and the two across it 1.62 each on average. These counts move charge from anions to cations, so they compare only between sites with like neighbours, and to about 0.03 electron. In our tests an imbalance of under 0.2 electron followed the gradient poorly."]}, "run_times": {"this_property": ["r²SCAN+rVV10 single point with electric field gradients (12 atoms, 180 k-points): 13 s on 16 vCPUs (Intel Xeon).", "r²SCAN+rVV10 single point (12 atoms, 180 k-points): 16 s on 16 vCPUs (Intel Xeon).", "Together these used 7.7 vCPU-minutes."]}}